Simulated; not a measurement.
{"formula": "Ra3Mn2O8", "space_group": "R-3m", "property": "magnetic ground state among collinear orders", "method": {"name": "r²SCAN+U (U = 1.7 eV on Mn)", "program": "dft", "known_error": "On oxides and halides with a U in our tests, it told rightly whether a magnet has a net moment or is an antiferromagnet in 158 of 184, missed measured ordered moments by 0.3 μB on average, and gave an order to 10 of 11 that really have none."}, "notes": ["The moments are spins alone, and a site's is that within a sphere whose radius is about 0.4 of its atom's shortest bond.", "A label such as O2 counts that element's sites, in the structure's order.", "The values with spin–orbit coupling rest on a further run, with no atom moved and the spins started along c. All the others leave it out.", "Nearly all the compounds of Ra from which the hull is built are copies of like elements' compounds, so a missing competing phase is likelier than usual.", "In our tests on oxides, the gap in r²SCAN with a U missed measured ones by 0.5 eV on average, and was about as often too wide as too narrow."], "caution": "Some of these results are doubtful; see the notes after them.", "values": {"magnetic_order": "antiferromagnetic", "kind_of_order_is_decided_in_this_method": true, "net_moment_μB_per_formula_unit": 0.0, "site_moments_μB": {"Mn": [1.53, -1.53], "O2": [0.03, -0.03]}, "with_spin_orbit": {"sizes_of_spin_moments_μB": {"Mn": 1.53}}, "without_it_on_the_same_k_points": {"sizes_of_spin_moments_μB": {"Mn": 1.53}}, "list_of_orders": [{"order": "the ground state's order (spins opposed in all of the Mn–Mn pairs at 4.08 Å and all at 4.69 Å)", "energy_meV_per_magnetic_atom": -2.0}, {"order": "spins opposed in all of the Mn–Mn pairs at 4.08 Å and 2/3 at 4.69 Å", "energy_meV_per_magnetic_atom": -2.0}, {"order": "spins opposed in all of the Mn–Mn pairs at 4.08 Å and 1/3 at 4.69 Å", "energy_meV_per_magnetic_atom": -1.9}, {"order": "spins opposed in all of the Mn–Mn pairs at 4.08 Å and none at 4.69 Å", "energy_meV_per_magnetic_atom": -1.6}, {"order": "parallel spins", "energy_meV_per_magnetic_atom": 0}]}, "structure": {"cell": {"a": 5.837, "c": 22.016}, "sites": [["Ra", "3a", 0, 0, 0], ["Ra", "6c", 0, 0, 0.2078], ["Mn", "6c", 0, 0, 0.4074], ["O", "6c", 0, 0, 0.3313], ["O", "18h", 0.1579, 0.8421, 0.5662]], "relaxed_in": "r²SCAN+U (U = 1.7 eV on Mn)", "starting_structure": "a guess, made by putting other elements into another crystal's structure, with its cell estimated from like compounds, by learned potentials and a fit to DFT's volumes"}, "ground_state": {"method": "r²SCAN+U", "program": "dft", "energy_above_hull_meV_per_atom": 1}, "notes_on_the_results": {"notes": ["By their coarse meshes of k-points, the list's energies can be several meV off.", "Spins are opposed in all of the Mn–Mn pairs at 4.08 Å and in all at 4.69 Å. The spins form alternating (001) layers, 3.3 to 4.1 Å apart.", "This is the lowest state found from nine collinear starts. The list's distances and energies, per Mn, are from rougher runs with fewer k-points, on the structure relaxed from parallel spins. With the full k-points, and relaxed only where that promised a gain, this state lies 2.0 meV per Mn below parallel spins. Relaxing this order promised next to no gain, so its structure is the one to which the parallel start relaxed. The list leaves out further states, from −1.0 up.", "The electrons with a U may settle in several states, and this is the lowest that a search found in this cell."]}}